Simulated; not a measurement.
{"material": "amorphous Dy₀.₇Ta₀.₃O₁.₃₁N₀.₃₃ on 4H-SiC", "family": "amorphous insulators on GaN and silicon carbide", "design": {"channel": "4H-SiC", "host": "Dy", "guest": "Ta", "share": 0.3, "nitrogen": 0.2}, "what": "one periodic stack of amorphous Dy₀.₇Ta₀.₃O₁.₃₁N₀.₃₃ and 4H-SiC(0001), with two interfaces", "formula": "Dy25Ta11C120H24N14O56Si120", "method": "Quenched from the melt with the learned potential PET-MAD, and partly relaxed in r²SCAN (our DFT code) with the channel's inner planes held. The barriers use this stack's line-up, HSE06 edges for the channel, and dielectric-dependent PBE0 edges for the vibrating glass. The channel is two mirrored halves, whose backs are capped with hydrogen and face each other across a gap.", "check_against_measurements": {"summary": "Barriers for holes were compared with 18 photoemission values from three groups, mostly of simple oxides on GaN. A change of insulator within one group's values was 0.63 eV off, against 1.03 eV for predicting no change, but among the metal oxides alone it was hardly better than predicting no change. Barriers for electrons failed the same check (1.6 eV off, no better than no change), and oxynitrides, the interface's own dipole and the other properties are unchecked.", "properties": {"barrier for holes": {"bar": "missed, with an error in a change of 0.63 eV, where 0.5 was allowed and predicting no change gives 1.03", "least_change_taken_as_resolved": "0.65 eV"}}, "failed": {"barrier for electrons": "an error in a change of 1.63 eV, against a bar of 0.50 and 1.60 for predicting no change"}}, "known_limit": "Against 12 measured cases on GaN and SiC, ten of this method's conduction edges were within about 0.8 eV, as often high as low. MgO's was about 3 eV too low, and that of an oxide of Al and Ti 1.5 eV too high. So a change in the barrier for electrons between insulators was no better than predicting none. Where our DFT code holds a lanthanide's 4f shell in the core, it uses pslibrary's PAW files with an added f projector. That projector was set by agreement with VASP, so a repeat in VASP isn't wholly independent.", "caveats": ["The learned potential treated Dy as Y. DFT has Dy with its 4f shell in the core, so the edges leave out any 4f levels.", "By our own rule, a cell is partly crystallised if its cations' strongest Bragg peak is over half a perfect crystal's. Glassy ones have 0.15 to 0.4 of it, and some lie between.", "The hybrid's gaps of these glasses can miss those of real films by about 2 eV either way. Silica's is 9.9 eV against a measured 8.9 (Afanas'ev and Stesmans, 2000), and MgO's barriers on GaN are 2.3 eV for holes and 0.1 for electrons, against a measured 1.2 and 2.8 (Supardan and colleagues, 2019)."], "quench_ps": 13.8, "partly_crystallised": false, "strongest_bragg_peak_of_the_cations": 0.482, "barriers_ev": {"electrons": -0.349, "holes": 1.848}, "r2scan_gap_at_one_k_point_ev": 2.038, "largest_force_left_ev_angstrom": 0.085, "structure_from_learned_potential": {"lattice_angstrom": [[9.228, 5.328, 0.0], [-9.228, 5.328, 0.0], [0.0, 0.0, 45.151]], "sites_fractional": [["Si", 0.9943, 0.4923, 0.6119], ["Si", 0.1678, 0.8375, 0.6115], ["Si", 0.9998, 0.0041, 0.6089], ["Si", 0.1745, 0.336, 0.6086], ["Si", 0.3334, 0.6677, 0.6082], ["Si", 0.3332, 0.1686, 0.6073], ["Si", 0.5006, 0.504, 0.604], ["Si", 0.6637, 0.8346, 0.6026], ["Si", 0.5028, 0.0022, 0.6055], ["Si", 0.6631, 0.3333, 0.6063], ["Si", 0.8361, 0.6687, 0.6072], ["Si", 0.8311, 0.1658, 0.6057], ["C", 0.1625, 0.6658, 0.5962], ["C", 0.333, 0.0009, 0.5941], ["C", 0.1669, 0.1676, 0.5937], ["C", 0.3332, 0.5023, 0.5926], ["C", 0.4965, 0.8334, 0.5916], ["C", 0.4976, 0.3345, 0.5923], ["C", 0.6697, 0.6686, 0.5917], ["C", 0.8339, 0.0008, 0.5923], ["C", 0.6673, 0.1693, 0.5919], ["C", 0.8341, 0.5003, 0.5943], ["C", 0.0022, 0.8371, 0.5948], ["C", 0.0031, 0.3334, 0.5948], ["Si", 0.165, 0.6664, 0.553], ["Si", 0.3323, 0.9995, 0.5518], ["Si", 0.1664, 0.1667, 0.5517], ["Si", 0.3323, 0.5001, 0.5511], ["Si", 0.4984, 0.833, 0.5505], ["Si", 0.4992, 0.333, 0.5508], ["Si", 0.6677, 0.6667, 0.5503], ["Si", 0.8343, 0.0005, 0.5508], ["Si", 0.6669, 0.1673, 0.5507], ["Si", 0.8345, 0.5004, 0.5519], ["Si", 0.001, 0.8341, 0.5522], ["Si", 0.0012, 0.3343, 0.5521], ["C", 0.1667, 0.5, 0.5374], ["C", 0.3333, 0.8333, 0.5374], ["C", 0.1667, 1.0, 0.5374], ["C", 0.3333, 0.3333, 0.5374], ["C", 0.5, 0.6667, 0.5374], ["C", 0.5, 0.1667, 0.5374], ["C", 0.6667, 0.5, 0.5374], ["C", 0.8333, 0.8333, 0.5374], ["C", 0.6667, 1.0, 0.5374], ["C", 0.8333, 0.3333, 0.5374], ["C", 0.0, 0.6667, 0.5374], ["C", 0.0, 0.1667, 0.5374], ["Si", 0.1667, 0.5, 0.4954], ["Si", 0.3333, 0.8333, 0.4954], ["Si", 0.1667, 1.0, 0.4954], ["Si", 0.3333, 0.3333, 0.4954], ["Si", 0.5, 0.6667, 0.4954], ["Si", 0.5, 0.1667, 0.4954], ["Si", 0.6667, 0.5, 0.4954], ["Si", 0.8333, 0.8333, 0.4954], ["Si", 0.6667, 1.0, 0.4954], ["Si", 0.8333, 0.3333, 0.4954], ["Si", 0.0, 0.6667, 0.4954], ["Si", 0.0, 0.1667, 0.4954], ["C", 0.1667, 0.6667, 0.4814], ["C", 0.3333, 0.0, 0.4814], ["C", 0.1667, 0.1667, 0.4814], ["C", 0.3333, 0.5, 0.4814], ["C", 0.5, 0.8333, 0.4814], ["C", 0.5, 0.3333, 0.4814], ["C", 0.6667, 0.6667, 0.4814], ["C", 0.8333, 0.0, 0.4814], ["C", 0.6667, 0.1667, 0.4814], ["C", 0.8333, 0.5, 0.4814], ["C", 0.0, 0.8333, 0.4814], ["C", 0.0, 0.3333, 0.4814], ["Si", 0.1667, 0.6667, 0.4396], ["Si", 0.3333, 0.0, 0.4396], ["Si", 0.1667, 0.1667, 0.4396], ["Si", 0.3333, 0.5, 0.4396], ["Si", 0.5, 0.8333, 0.4396], ["Si", 0.5, 0.3333, 0.4396], ["Si", 0.6667, 0.6667, 0.4396], ["Si", 0.8333, 0.0, 0.4396], ["Si", 0.6667, 0.1667, 0.4396], ["Si", 0.8333, 0.5, 0.4396], ["Si", 0.0, 0.8333, 0.4396], ["Si", 0.0, 0.3333, 0.4396], ["C", 1.0, 0.5, 0.4258], ["C", 0.1667, 0.8333, 0.4258], ["C", 0.0, 0.0, 0.4258], ["C", 0.1667, 0.3333, 0.4258], ["C", 0.3333, 0.6667, 0.4258], ["C", 0.3333, 0.1667, 0.4258], ["C", 0.5, 0.5, 0.4258], ["C", 0.6667, 0.8333, 0.4258], ["C", 0.5, 1.0, 0.4258], ["C", 0.6667, 0.3333, 0.4258], ["C", 0.8333, 0.6667, 0.4258], ["C", 0.8333, 0.1667, 0.4258], ["Si", 1.0, 0.5, 0.3839], ["Si", 0.1667, 0.8333, 0.3839], ["Si", 0.0, 0.0, 0.3839], ["Si", 0.1667, 0.3333, 0.3839], ["Si", 0.3333, 0.6667, 0.3839], ["Si", 0.3333, 0.1667, 0.3839], ["Si", 0.5, 0.5, 0.3839], ["Si", 0.6667, 0.8333, 0.3839], ["Si", 0.5, 1.0, 0.3839], ["Si", 0.6667, 0.3333, 0.3839], ["Si", 0.8333, 0.6667, 0.3839], ["Si", 0.8333, 0.1667, 0.3839], ["C", 0.1667, 0.6667, 0.3699], ["C", 0.3333, 0.0, 0.3699], ["C", 0.1667, 0.1667, 0.3699], ["C", 0.3333, 0.5, 0.3699], ["C", 0.5, 0.8333, 0.3699], ["C", 0.5, 0.3333, 0.3699], ["C", 0.6667, 0.6667, 0.3699], ["C", 0.8333, 0.0, 0.3699], ["C", 0.6667, 0.1667, 0.3699], ["C", 0.8333, 0.5, 0.3699], ["C", 0.0, 0.8333, 0.3699], ["C", 0.0, 0.3333, 0.3699], ["H", 0.1667, 0.6667, 0.3462], ["H", 0.3333, 0.0, 0.3462], ["H", 0.1667, 0.1667, 0.3462], ["H", 0.3333, 0.5, 0.3462], ["H", 0.5, 0.8333, 0.3462], ["H", 0.5, 0.3333, 0.3462], ["H", 0.6667, 0.6667, 0.3462], ["H", 0.8333, 0.0, 0.3462], ["H", 0.6667, 0.1667, 0.3462], ["H", 0.8333, 0.5, 0.3462], ["H", 0.0, 0.8333, 0.3462], ["H", 0.0, 0.3333, 0.3462], ["Si", 0.0024, 0.5049, 0.9986], ["Si", 0.1692, 0.8431, 0.9986], ["Si", 1.0, 0.0058, 0.0005], ["Si", 0.1659, 0.3367, 0.9996], ["Si", 0.3391, 0.6693, 0.9989], ["Si", 0.3326, 0.1758, 0.0004], ["Si", 0.508, 0.5048, 0.0023], ["Si", 0.6684, 0.8313, 0.9985], ["Si", 0.5041, 0.0016, 0.0014], ["Si", 0.6598, 0.3297, 0.0009], ["Si", 0.8407, 0.6728, 0.0008], ["Si", 0.8326, 0.172, 0.9991], ["C", 0.1703, 0.6727, 0.012], ["C", 0.3361, 0.0067, 0.0131], ["C", 0.1654, 0.171, 0.0144], ["C", 0.3361, 0.5018, 0.0133], ["C", 0.5033, 0.8333, 0.0138], ["C", 0.4995, 0.336, 0.0154], ["C", 0.6727, 0.6712, 0.0147], ["C", 0.8311, 0.0027, 0.0128], ["C", 0.6682, 0.1689, 0.0149], ["C", 0.8331, 0.5002, 0.013], ["C", 0.0041, 0.8399, 0.0145], ["C", 0.0005, 0.3377, 0.0133], ["Si", 0.1673, 0.6679, 0.0549], ["Si", 0.3333, 0.0009, 0.0554], ["Si", 0.1663, 0.1674, 0.0559], ["Si", 0.3335, 0.5002, 0.0555], ["Si", 0.5007, 0.8329, 0.0556], ["Si", 0.4998, 0.3335, 0.0565], ["Si", 0.668, 0.668, 0.0561], ["Si", 0.8324, 0.0003, 0.0552], ["Si", 0.6674, 0.1671, 0.0561], ["Si", 0.8335, 0.4998, 0.0554], ["Si", 0.001, 0.8345, 0.0559], ["Si", 0.9999, 0.3341, 0.0554], ["C", 0.1667, 0.5, 0.0696], ["C", 0.3333, 0.8333, 0.0696], ["C", 0.1667, 1.0, 0.0696], ["C", 0.3333, 0.3333, 0.0696], ["C", 0.5, 0.6667, 0.0696], ["C", 0.5, 0.1667, 0.0696], ["C", 0.6667, 0.5, 0.0696], ["C", 0.8333, 0.8333, 0.0696], ["C", 0.6667, 1.0, 0.0696], ["C", 0.8333, 0.3333, 0.0696], ["C", 0.0, 0.6667, 0.0696], ["C", 0.0, 0.1667, 0.0696], ["Si", 0.1667, 0.5, 0.1115], ["Si", 0.3333, 0.8333, 0.1115], ["Si", 0.1667, 1.0, 0.1115], ["Si", 0.3333, 0.3333, 0.1115], ["Si", 0.5, 0.6667, 0.1115], ["Si", 0.5, 0.1667, 0.1115], ["Si", 0.6667, 0.5, 0.1115], ["Si", 0.8333, 0.8333, 0.1115], ["Si", 0.6667, 1.0, 0.1115], ["Si", 0.8333, 0.3333, 0.1115], ["Si", 0.0, 0.6667, 0.1115], ["Si", 0.0, 0.1667, 0.1115], ["C", 0.1667, 0.6667, 0.1255], ["C", 0.3333, 0.0, 0.1255], ["C", 0.1667, 0.1667, 0.1255], ["C", 0.3333, 0.5, 0.1255], ["C", 0.5, 0.8333, 0.1255], ["C", 0.5, 0.3333, 0.1255], ["C", 0.6667, 0.6667, 0.1255], ["C", 0.8333, 0.0, 0.1255], ["C", 0.6667, 0.1667, 0.1255], ["C", 0.8333, 0.5, 0.1255], ["C", 0.0, 0.8333, 0.1255], ["C", 0.0, 0.3333, 0.1255], ["Si", 0.1667, 0.6667, 0.1673], ["Si", 0.3333, 0.0, 0.1673], ["Si", 0.1667, 0.1667, 0.1673], ["Si", 0.3333, 0.5, 0.1673], ["Si", 0.5, 0.8333, 0.1673], ["Si", 0.5, 0.3333, 0.1673], ["Si", 0.6667, 0.6667, 0.1673], ["Si", 0.8333, 0.0, 0.1673], ["Si", 0.6667, 0.1667, 0.1673], ["Si", 0.8333, 0.5, 0.1673], ["Si", 0.0, 0.8333, 0.1673], ["Si", 0.0, 0.3333, 0.1673], ["C", 1.0, 0.5, 0.1811], ["C", 0.1667, 0.8333, 0.1811], ["C", 0.0, 0.0, 0.1811], ["C", 0.1667, 0.3333, 0.1811], ["C", 0.3333, 0.6667, 0.1811], ["C", 0.3333, 0.1667, 0.1811], ["C", 0.5, 0.5, 0.1811], ["C", 0.6667, 0.8333, 0.1811], ["C", 0.5, 1.0, 0.1811], ["C", 0.6667, 0.3333, 0.1811], ["C", 0.8333, 0.6667, 0.1811], ["C", 0.8333, 0.1667, 0.1811], ["Si", 1.0, 0.5, 0.2231], ["Si", 0.1667, 0.8333, 0.2231], ["Si", 0.0, 0.0, 0.2231], ["Si", 0.1667, 0.3333, 0.2231], ["Si", 0.3333, 0.6667, 0.2231], ["Si", 0.3333, 0.1667, 0.2231], ["Si", 0.5, 0.5, 0.2231], ["Si", 0.6667, 0.8333, 0.2231], ["Si", 0.5, 1.0, 0.2231], ["Si", 0.6667, 0.3333, 0.2231], ["Si", 0.8333, 0.6667, 0.2231], ["Si", 0.8333, 0.1667, 0.2231], ["C", 0.1667, 0.6667, 0.237], ["C", 0.3333, 0.0, 0.237], ["C", 0.1667, 0.1667, 0.237], ["C", 0.3333, 0.5, 0.237], ["C", 0.5, 0.8333, 0.237], ["C", 0.5, 0.3333, 0.237], ["C", 0.6667, 0.6667, 0.237], ["C", 0.8333, 0.0, 0.237], ["C", 0.6667, 0.1667, 0.237], ["C", 0.8333, 0.5, 0.237], ["C", 0.0, 0.8333, 0.237], ["C", 0.0, 0.3333, 0.237], ["H", 0.1667, 0.6667, 0.2607], ["H", 0.3333, 0.0, 0.2607], ["H", 0.1667, 0.1667, 0.2607], ["H", 0.3333, 0.5, 0.2607], ["H", 0.5, 0.8333, 0.2607], ["H", 0.5, 0.3333, 0.2607], ["H", 0.6667, 0.6667, 0.2607], ["H", 0.8333, 0.0, 0.2607], ["H", 0.6667, 0.1667, 0.2607], ["H", 0.8333, 0.5, 0.2607], ["H", 0.0, 0.8333, 0.2607], ["H", 0.0, 0.3333, 0.2607], ["N", 0.0741, 0.0853, 0.7332], ["O", 0.0048, 0.5098, 0.9618], ["O", 0.5217, 0.5695, 0.9086], ["O", 0.3336, 0.1997, 0.9645], ["Dy", 0.0052, 0.8693, 0.6785], ["Dy", 0.3508, 0.8612, 0.8695], ["O", 0.6638, 0.811, 0.9616], ["Dy", 0.1853, 0.584, 0.7994], ["O", 0.0044, 0.38, 0.8287], ["O", 0.6989, 0.7399, 0.7472], ["O", 0.6342, 0.1547, 0.9114], ["Dy", 0.17, 0.6572, 0.6709], ["O", 0.7283, 0.5026, 0.914], ["O", 0.6725, 0.6698, 0.8447], ["N", 0.3305, 0.5109, 0.8367], ["O", 0.8201, 0.1512, 0.6417], ["O", 0.8721, 0.1419, 0.778], ["O", 0.4171, 0.2661, 0.9023], ["Ta", 0.4992, 0.9259, 0.7936], ["O", 0.6468, 0.3289, 0.6417], ["Dy", 0.9711, 0.5523, 0.7393], ["Ta", 0.9908, 0.2099, 0.8109], ["O", 0.5915, 0.0554, 0.8285], ["O", 0.1996, 0.6619, 0.7211], ["Ta", 0.5868, 0.5356, 0.7375], ["O", 0.1794, 0.3036, 0.8989], ["Ta", 0.1844, 0.2914, 0.7409], ["N", 0.163, 0.8584, 0.9598], ["O", 0.8253, 0.7908, 0.9117], ["O", 0.1481, 0.1935, 0.8275], ["Dy", 0.1983, 0.6908, 0.936], ["O", 0.5213, 0.2396, 0.6975], ["O", 0.5176, 0.0075, 0.6415], ["Dy", 0.1336, 0.4436, 0.8715], ["O", 0.6326, 0.3063, 0.9653], ["N", 0.9783, 0.4675, 0.6509], ["N", 0.6128, 0.546, 0.6937], ["N", 0.3853, 0.3737, 0.7279], ["O", 0.0948, 0.9873, 0.9029], ["Dy", 0.7532, 0.1756, 0.8704], ["Ta", 0.6739, 0.6869, 0.663], ["Ta", 0.3612, 0.8417, 0.7318], ["O", 0.3376, 0.666, 0.6439], ["N", 0.2907, 0.9703, 0.7298], ["Ta", 0.5021, 0.7011, 0.8395], ["O", 0.8724, 0.085, 0.843], ["O", 0.5324, 0.513, 0.9658], ["O", 0.3444, 0.0475, 0.8526], ["O", 0.9402, 0.911, 0.7883], ["O", 0.4313, 0.3174, 0.837], ["O", 0.5975, 0.2726, 0.7896], ["Dy", 0.4846, 0.2023, 0.7462], ["O", 0.1619, 0.3358, 0.9632], ["O", 0.1115, 0.3754, 0.7143], ["Dy", 0.1477, 0.9725, 0.7704], ["O", 0.9974, 0.0125, 0.645], ["Ta", 0.3467, 0.3792, 0.8032], ["Dy", 0.7676, 0.4523, 0.6772], ["N", 0.5499, 0.8215, 0.8734], ["Dy", 0.3873, 0.039, 0.6725], ["Dy", 0.2339, 0.1567, 0.8704], ["O", 0.5137, 0.0004, 0.9658], ["Dy", 0.8016, 0.8892, 0.8713], ["Ta", 0.5099, 0.1887, 0.8246], ["Dy", 0.8057, 0.364, 0.9346], ["Dy", 0.4004, 0.357, 0.6755], ["O", 0.7123, 0.4585, 0.7412], ["O", 0.3727, 0.0051, 0.7946], ["Dy", 0.835, 0.9964, 0.7397], ["O", 0.6469, 0.8257, 0.6389], ["N", 0.8269, 0.6708, 0.6466], ["Dy", 0.9902, 0.1832, 0.9302], ["O", 0.3042, 0.2064, 0.7778], ["O", 0.8326, 0.1838, 0.9625], ["O", 0.3772, 0.8947, 0.916], ["O", 0.196, 0.3378, 0.6452], ["O", 0.9347, 0.3343, 0.8989], ["N", 0.8514, 0.6885, 0.9629], ["O", 0.4587, 0.8841, 0.6955], ["Dy", 0.6728, 0.987, 0.6723], ["O", 0.776, 0.8502, 0.6898], ["Ta", 0.011, 0.8774, 0.9395], ["Dy", 0.4339, 0.1098, 0.9353], ["O", 0.5611, 0.9973, 0.7544], ["Dy", 0.0002, 0.2737, 0.6716], ["Ta", 0.6893, 0.636, 0.9365], ["O", 0.3615, 0.7497, 0.7706], ["Dy", 0.5969, 0.9276, 0.9288], ["O", 0.049, 0.6624, 0.7789], ["O", 0.6139, 0.826, 0.8054], ["O", 0.3603, 0.7717, 0.8254], ["O", 0.823, 0.1321, 0.7044], ["O", 0.8036, 0.0332, 0.9033], ["O", 0.1792, 0.6497, 0.8871], ["Dy", 0.3499, 0.3816, 0.9344], ["O", 0.3389, 0.1764, 0.6439], ["O", 0.6588, 0.3068, 0.853], ["N", 0.172, 0.3717, 0.7814], ["N", 0.9987, 0.0142, 0.9623], ["Dy", 0.7452, 0.7201, 0.7946], ["N", 0.1722, 0.851, 0.6504], ["O", 0.508, 0.5225, 0.6405], ["Dy", 0.5856, 0.4495, 0.8752], ["N", 0.5172, 0.5119, 0.783], ["O", 0.3476, 0.6667, 0.9626], ["O", 0.9572, 0.6555, 0.7007]]}, "structure_after_r2scan": {"lattice_angstrom": [[9.228, 5.328, 0.0], [-9.228, 5.328, 0.0], [0.0, 0.0, 45.151]], "sites_fractional": [["Si", 0.993, 0.4899, 0.6116], ["Si", 0.1669, 0.8357, 0.6109], ["Si", 0.998, 0.001, 0.6084], ["Si", 0.1717, 0.3329, 0.6086], ["Si", 0.3328, 0.6658, 0.608], ["Si", 0.3315, 0.166, 0.6071], ["Si", 0.4987, 0.5015, 0.6039], ["Si", 0.6625, 0.8324, 0.6025], ["Si", 0.5018, 0.0009, 0.6056], ["Si", 0.661, 0.3309, 0.6067], ["Si", 0.8346, 0.6663, 0.6069], ["Si", 0.8298, 0.1635, 0.6056], ["C", 0.1618, 0.664, 0.5961], ["C", 0.3325, 0.9994, 0.594], ["C", 0.1654, 0.1655, 0.5937], ["C", 0.3315, 0.4999, 0.5927], ["C", 0.4958, 0.8322, 0.5917], ["C", 0.4965, 0.3327, 0.5924], ["C", 0.6682, 0.6665, 0.5917], ["C", 0.8323, 0.9989, 0.5922], ["C", 0.6664, 0.1679, 0.5922], ["C", 0.8323, 0.4978, 0.5944], ["C", 0.0008, 0.8345, 0.5946], ["C", 0.0014, 0.331, 0.5947], ["Si", 0.1649, 0.6659, 0.5528], ["Si", 0.3324, 0.9993, 0.5517], ["Si", 0.1663, 0.1665, 0.5517], ["Si", 0.332, 0.4995, 0.5511], ["Si", 0.4983, 0.8329, 0.5506], ["Si", 0.499, 0.3327, 0.5509], ["Si", 0.6675, 0.6664, 0.5503], ["Si", 0.8339, 0.0002, 0.5508], ["Si", 0.6667, 0.1671, 0.5508], ["Si", 0.834, 0.4998, 0.5519], ["Si", 0.0007, 0.8336, 0.552], ["Si", 0.0009, 0.3336, 0.5521], ["C", 0.1667, 0.5, 0.5374], ["C", 0.3333, 0.8333, 0.5374], ["C", 0.1667, 1.0, 0.5374], ["C", 0.3333, 0.3333, 0.5374], ["C", 0.5, 0.6667, 0.5374], ["C", 0.5, 0.1667, 0.5374], ["C", 0.6667, 0.5, 0.5374], ["C", 0.8333, 0.8333, 0.5374], ["C", 0.6667, 1.0, 0.5374], ["C", 0.8333, 0.3333, 0.5374], ["C", 0.0, 0.6667, 0.5374], ["C", 0.0, 0.1667, 0.5374], ["Si", 0.1667, 0.5, 0.4954], ["Si", 0.3333, 0.8333, 0.4954], ["Si", 0.1667, 1.0, 0.4954], ["Si", 0.3333, 0.3333, 0.4954], ["Si", 0.5, 0.6667, 0.4954], ["Si", 0.5, 0.1667, 0.4954], ["Si", 0.6667, 0.5, 0.4954], ["Si", 0.8333, 0.8333, 0.4954], ["Si", 0.6667, 1.0, 0.4954], ["Si", 0.8333, 0.3333, 0.4954], ["Si", 0.0, 0.6667, 0.4954], ["Si", 0.0, 0.1667, 0.4954], ["C", 0.1667, 0.6667, 0.4814], ["C", 0.3333, 0.0, 0.4814], ["C", 0.1667, 0.1667, 0.4814], ["C", 0.3333, 0.5, 0.4814], ["C", 0.5, 0.8333, 0.4814], ["C", 0.5, 0.3333, 0.4814], ["C", 0.6667, 0.6667, 0.4814], ["C", 0.8333, 0.0, 0.4814], ["C", 0.6667, 0.1667, 0.4814], ["C", 0.8333, 0.5, 0.4814], ["C", 0.0, 0.8333, 0.4814], ["C", 0.0, 0.3333, 0.4814], ["Si", 0.1667, 0.6667, 0.4396], ["Si", 0.3333, 0.0, 0.4396], ["Si", 0.1667, 0.1667, 0.4396], ["Si", 0.3333, 0.5, 0.4396], ["Si", 0.5, 0.8333, 0.4396], ["Si", 0.5, 0.3333, 0.4396], ["Si", 0.6667, 0.6667, 0.4396], ["Si", 0.8333, 0.0, 0.4396], ["Si", 0.6667, 0.1667, 0.4396], ["Si", 0.8333, 0.5, 0.4396], ["Si", 0.0, 0.8333, 0.4396], ["Si", 0.0, 0.3333, 0.4396], ["C", 1.0, 0.5, 0.4258], ["C", 0.1667, 0.8333, 0.4258], ["C", 0.0, 0.0, 0.4258], ["C", 0.1667, 0.3333, 0.4258], ["C", 0.3333, 0.6667, 0.4258], ["C", 0.3333, 0.1667, 0.4258], ["C", 0.5, 0.5, 0.4258], ["C", 0.6667, 0.8333, 0.4258], ["C", 0.5, 1.0, 0.4258], ["C", 0.6667, 0.3333, 0.4258], ["C", 0.8333, 0.6667, 0.4258], ["C", 0.8333, 0.1667, 0.4258], ["Si", 1.0, 0.5, 0.3839], ["Si", 0.1667, 0.8333, 0.3839], ["Si", 0.0, 0.0, 0.3839], ["Si", 0.1667, 0.3333, 0.3839], ["Si", 0.3333, 0.6667, 0.3839], ["Si", 0.3333, 0.1667, 0.3839], ["Si", 0.5, 0.5, 0.3839], ["Si", 0.6667, 0.8333, 0.3839], ["Si", 0.5, 1.0, 0.3839], ["Si", 0.6667, 0.3333, 0.3839], ["Si", 0.8333, 0.6667, 0.3839], ["Si", 0.8333, 0.1667, 0.3839], ["C", 0.1667, 0.6667, 0.3699], ["C", 0.3333, 0.0, 0.3699], ["C", 0.1667, 0.1667, 0.3699], ["C", 0.3333, 0.5, 0.3699], ["C", 0.5, 0.8333, 0.3699], ["C", 0.5, 0.3333, 0.3699], ["C", 0.6667, 0.6667, 0.3699], ["C", 0.8333, 0.0, 0.3699], ["C", 0.6667, 0.1667, 0.3699], ["C", 0.8333, 0.5, 0.3699], ["C", 0.0, 0.8333, 0.3699], ["C", 0.0, 0.3333, 0.3699], ["H", 0.1667, 0.6667, 0.3462], ["H", 0.3333, 0.0, 0.3462], ["H", 0.1667, 0.1667, 0.3462], ["H", 0.3333, 0.5, 0.3462], ["H", 0.5, 0.8333, 0.3462], ["H", 0.5, 0.3333, 0.3462], ["H", 0.6667, 0.6667, 0.3462], ["H", 0.8333, 0.0, 0.3462], ["H", 0.6667, 0.1667, 0.3462], ["H", 0.8333, 0.5, 0.3462], ["H", 0.0, 0.8333, 0.3462], ["H", 0.0, 0.3333, 0.3462], ["Si", 0.0009, 0.5008, 0.9986], ["Si", 0.1679, 0.8392, 0.998], ["Si", 0.9993, 0.0022, 0.0004], ["Si", 0.1653, 0.3334, 0.9994], ["Si", 0.3386, 0.6669, 0.9988], ["Si", 0.3324, 0.1714, 0.0003], ["Si", 0.5057, 0.5012, 0.0024], ["Si", 0.6669, 0.8279, 0.9988], ["Si", 0.5042, 0.9986, 0.0012], ["Si", 0.6589, 0.3266, 0.0007], ["Si", 0.8386, 0.6683, 0.0007], ["Si", 0.8324, 0.1684, 0.9992], ["C", 0.169, 0.6694, 0.0118], ["C", 0.3356, 0.003, 0.0128], ["C", 0.1654, 0.1679, 0.014], ["C", 0.3348, 0.4993, 0.0132], ["C", 0.5023, 0.8309, 0.0139], ["C", 0.4986, 0.333, 0.0153], ["C", 0.671, 0.6675, 0.0147], ["C", 0.831, 0.9998, 0.0128], ["C", 0.6678, 0.1663, 0.0147], ["C", 0.8322, 0.497, 0.0129], ["C", 0.0028, 0.8364, 0.0142], ["C", 0.0003, 0.3348, 0.0132], ["Si", 0.1671, 0.6675, 0.0548], ["Si", 0.3332, 0.0003, 0.0553], ["Si", 0.1663, 0.1669, 0.0558], ["Si", 0.3332, 0.4997, 0.0555], ["Si", 0.5006, 0.8325, 0.0556], ["Si", 0.4996, 0.3329, 0.0564], ["Si", 0.6677, 0.6672, 0.0561], ["Si", 0.8323, 0.9998, 0.0553], ["Si", 0.6673, 0.1667, 0.056], ["Si", 0.833, 0.4991, 0.0553], ["Si", 0.0008, 0.834, 0.0558], ["Si", 0.9998, 0.3335, 0.0553], ["C", 0.1667, 0.5, 0.0696], ["C", 0.3333, 0.8333, 0.0696], ["C", 0.1667, 1.0, 0.0696], ["C", 0.3333, 0.3333, 0.0696], ["C", 0.5, 0.6667, 0.0696], ["C", 0.5, 0.1667, 0.0696], ["C", 0.6667, 0.5, 0.0696], ["C", 0.8333, 0.8333, 0.0696], ["C", 0.6667, 1.0, 0.0696], ["C", 0.8333, 0.3333, 0.0696], ["C", 0.0, 0.6667, 0.0696], ["C", 0.0, 0.1667, 0.0696], ["Si", 0.1667, 0.5, 0.1115], ["Si", 0.3333, 0.8333, 0.1115], ["Si", 0.1667, 1.0, 0.1115], ["Si", 0.3333, 0.3333, 0.1115], ["Si", 0.5, 0.6667, 0.1115], ["Si", 0.5, 0.1667, 0.1115], ["Si", 0.6667, 0.5, 0.1115], ["Si", 0.8333, 0.8333, 0.1115], ["Si", 0.6667, 1.0, 0.1115], ["Si", 0.8333, 0.3333, 0.1115], ["Si", 0.0, 0.6667, 0.1115], ["Si", 0.0, 0.1667, 0.1115], ["C", 0.1667, 0.6667, 0.1255], ["C", 0.3333, 0.0, 0.1255], ["C", 0.1667, 0.1667, 0.1255], ["C", 0.3333, 0.5, 0.1255], ["C", 0.5, 0.8333, 0.1255], ["C", 0.5, 0.3333, 0.1255], ["C", 0.6667, 0.6667, 0.1255], ["C", 0.8333, 0.0, 0.1255], ["C", 0.6667, 0.1667, 0.1255], ["C", 0.8333, 0.5, 0.1255], ["C", 0.0, 0.8333, 0.1255], ["C", 0.0, 0.3333, 0.1255], ["Si", 0.1667, 0.6667, 0.1673], ["Si", 0.3333, 0.0, 0.1673], ["Si", 0.1667, 0.1667, 0.1673], ["Si", 0.3333, 0.5, 0.1673], ["Si", 0.5, 0.8333, 0.1673], ["Si", 0.5, 0.3333, 0.1673], ["Si", 0.6667, 0.6667, 0.1673], ["Si", 0.8333, 0.0, 0.1673], ["Si", 0.6667, 0.1667, 0.1673], ["Si", 0.8333, 0.5, 0.1673], ["Si", 0.0, 0.8333, 0.1673], ["Si", 0.0, 0.3333, 0.1673], ["C", 1.0, 0.5, 0.1811], ["C", 0.1667, 0.8333, 0.1811], ["C", 0.0, 0.0, 0.1811], ["C", 0.1667, 0.3333, 0.1811], ["C", 0.3333, 0.6667, 0.1811], ["C", 0.3333, 0.1667, 0.1811], ["C", 0.5, 0.5, 0.1811], ["C", 0.6667, 0.8333, 0.1811], ["C", 0.5, 1.0, 0.1811], ["C", 0.6667, 0.3333, 0.1811], ["C", 0.8333, 0.6667, 0.1811], ["C", 0.8333, 0.1667, 0.1811], ["Si", 1.0, 0.5, 0.2231], ["Si", 0.1667, 0.8333, 0.2231], ["Si", 0.0, 0.0, 0.2231], ["Si", 0.1667, 0.3333, 0.2231], ["Si", 0.3333, 0.6667, 0.2231], ["Si", 0.3333, 0.1667, 0.2231], ["Si", 0.5, 0.5, 0.2231], ["Si", 0.6667, 0.8333, 0.2231], ["Si", 0.5, 1.0, 0.2231], ["Si", 0.6667, 0.3333, 0.2231], ["Si", 0.8333, 0.6667, 0.2231], ["Si", 0.8333, 0.1667, 0.2231], ["C", 0.1667, 0.6667, 0.237], ["C", 0.3333, 0.0, 0.237], ["C", 0.1667, 0.1667, 0.237], ["C", 0.3333, 0.5, 0.237], ["C", 0.5, 0.8333, 0.237], ["C", 0.5, 0.3333, 0.237], ["C", 0.6667, 0.6667, 0.237], ["C", 0.8333, 0.0, 0.237], ["C", 0.6667, 0.1667, 0.237], ["C", 0.8333, 0.5, 0.237], ["C", 0.0, 0.8333, 0.237], ["C", 0.0, 0.3333, 0.237], ["H", 0.1667, 0.6667, 0.2607], ["H", 0.3333, 0.0, 0.2607], ["H", 0.1667, 0.1667, 0.2607], ["H", 0.3333, 0.5, 0.2607], ["H", 0.5, 0.8333, 0.2607], ["H", 0.5, 0.3333, 0.2607], ["H", 0.6667, 0.6667, 0.2607], ["H", 0.8333, 0.0, 0.2607], ["H", 0.6667, 0.1667, 0.2607], ["H", 0.8333, 0.5, 0.2607], ["H", 0.0, 0.8333, 0.2607], ["H", 0.0, 0.3333, 0.2607], ["N", 0.0831, 0.1087, 0.7297], ["O", 0.002, 0.5031, 0.9618], ["O", 0.5155, 0.5497, 0.9086], ["O", 0.3332, 0.1894, 0.9641], ["Dy", 0.0028, 0.8628, 0.6777], ["Dy", 0.3581, 0.8495, 0.8696], ["O", 0.6617, 0.8053, 0.9623], ["Dy", 0.1826, 0.5687, 0.8006], ["O", 0.0118, 0.3655, 0.8301], ["O", 0.6734, 0.7264, 0.7453], ["O", 0.6359, 0.1432, 0.9113], ["Dy", 0.1699, 0.6564, 0.6706], ["O", 0.7246, 0.4877, 0.9131], ["O", 0.681, 0.6593, 0.8436], ["N", 0.3377, 0.4882, 0.8384], ["O", 0.8205, 0.1496, 0.6419], ["O", 0.8739, 0.125, 0.7793], ["O", 0.4088, 0.2482, 0.9009], ["Ta", 0.4988, 0.9089, 0.7944], ["O", 0.6438, 0.3258, 0.6423], ["Dy", 0.9728, 0.5295, 0.7376], ["Ta", 0.9976, 0.1965, 0.8109], ["O", 0.5861, 0.0322, 0.8314], ["O", 0.2027, 0.6582, 0.7203], ["Ta", 0.5693, 0.5268, 0.7358], ["O", 0.1758, 0.2871, 0.8985], ["Ta", 0.1707, 0.3102, 0.7395], ["N", 0.1595, 0.8505, 0.9589], ["O", 0.8126, 0.7759, 0.9128], ["O", 0.1459, 0.1496, 0.8201], ["Dy", 0.1959, 0.6817, 0.936], ["O", 0.499, 0.2338, 0.6994], ["O", 0.5156, 0.0063, 0.6417], ["Dy", 0.1384, 0.4356, 0.8724], ["O", 0.6323, 0.3032, 0.9649], ["N", 0.978, 0.4658, 0.6505], ["N", 0.6143, 0.5407, 0.6933], ["N", 0.3611, 0.416, 0.7229], ["O", 0.072, 0.9688, 0.9006], ["Dy", 0.7606, 0.1657, 0.871], ["Ta", 0.6725, 0.6821, 0.6629], ["Ta", 0.362, 0.8341, 0.732], ["O", 0.3375, 0.6648, 0.6438], ["N", 0.2912, 0.962, 0.7302], ["Ta", 0.5054, 0.6836, 0.8399], ["O", 0.8883, 0.0757, 0.8443], ["O", 0.5259, 0.5044, 0.9658], ["O", 0.3404, 0.0307, 0.8535], ["O", 0.9306, 0.8848, 0.7748], ["O", 0.4273, 0.295, 0.8356], ["O", 0.6139, 0.2586, 0.7923], ["Dy", 0.5121, 0.1896, 0.7479], ["O", 0.1609, 0.3299, 0.9628], ["O", 0.0559, 0.3761, 0.72], ["Dy", 0.1585, 0.9968, 0.7662], ["O", 0.993, 0.0046, 0.6445], ["Ta", 0.354, 0.3664, 0.8018], ["Dy", 0.7736, 0.457, 0.6766], ["N", 0.5511, 0.8005, 0.8739], ["Dy", 0.3835, 0.0348, 0.6729], ["Dy", 0.2252, 0.1377, 0.8691], ["O", 0.515, 0.9953, 0.9656], ["Dy", 0.8054, 0.8752, 0.8721], ["Ta", 0.5134, 0.1714, 0.8261], ["Dy", 0.8056, 0.3525, 0.9348], ["Dy", 0.3957, 0.3521, 0.6747], ["O", 0.6916, 0.4412, 0.741], ["O", 0.38, 0.9983, 0.7953], ["Dy", 0.8344, 0.9835, 0.7386], ["O", 0.6477, 0.8221, 0.6389], ["N", 0.8256, 0.666, 0.6465], ["Dy", 0.9873, 0.1713, 0.9303], ["O", 0.3377, 0.218, 0.7722], ["O", 0.8331, 0.1784, 0.9625], ["O", 0.3778, 0.884, 0.9159], ["O", 0.1883, 0.3331, 0.6456], ["O", 0.9377, 0.3252, 0.8992], ["N", 0.8491, 0.6797, 0.9626], ["O", 0.4585, 0.881, 0.6955], ["Dy", 0.669, 0.9804, 0.6716], ["O", 0.7768, 0.8459, 0.69], ["Ta", 0.004, 0.866, 0.9395], ["Dy", 0.4351, 0.0993, 0.9348], ["O", 0.5625, 0.988, 0.755], ["Dy", 0.9932, 0.2728, 0.6721], ["Ta", 0.6835, 0.6156, 0.9364], ["O", 0.3595, 0.74, 0.7711], ["Dy", 0.5947, 0.9134, 0.9293], ["O", 0.0376, 0.617, 0.7793], ["O", 0.6192, 0.8166, 0.8054], ["O", 0.3643, 0.7527, 0.8256], ["O", 0.8133, 0.1228, 0.7044], ["O", 0.8001, 0.0216, 0.9031], ["O", 0.1814, 0.642, 0.8868], ["Dy", 0.3454, 0.3643, 0.9345], ["O", 0.3351, 0.1698, 0.6437], ["O", 0.657, 0.2911, 0.8549], ["N", 0.1738, 0.361, 0.7826], ["N", 0.9959, 0.005, 0.9619], ["Dy", 0.7413, 0.7071, 0.7922], ["N", 0.1699, 0.8467, 0.6498], ["O", 0.5068, 0.5185, 0.6405], ["Dy", 0.5772, 0.4335, 0.8745], ["N", 0.5185, 0.5075, 0.7831], ["O", 0.3479, 0.6655, 0.9625], ["O", 0.9613, 0.6505, 0.7005]]}, "definitions": "The barrier for holes is the channel's valence edge less the insulator's, and that for electrons is the insulator's conduction edge less the channel's. By our own rule, the glass's valence edge passes over one filled level for every 20 anions, which in oxides usually puts it 0.2 to 0.7 eV under the highest, and with nitrogen can put it further. Its conduction edge passes over up to as many empty levels that are spread over fewer than ten atoms.", "run_times": ["r²SCAN and HSE06 on the channel's crystal in our DFT code (8 atoms): 8 s on 16 vCPUs (Intel Xeon).", "melt, quench and vibrations of the glass with PET-MAD, 6 runs (98 atoms): 1,190 to 1,310 s each on 4 vCPUs (Intel Xeon).", "r²SCAN relaxation of the glass in our DFT code, 6 runs (98 atoms): 149 to 1,296 s each on 16 vCPUs (Intel Xeon).", "levels of the glass in our DFT code, once with HSE06 and twice with dielectric-dependent PBE0, 6 runs (98 atoms): 346 to 467 s each on 16 vCPUs (Intel Xeon).", "melt and quench of the insulator on the channel with PET-MAD, 10 runs (274 atoms): 552 to 1,794 s each on 16 vCPUs (AMD EPYC, Intel Xeon).", "r²SCAN relaxation of the stack in our DFT code, 10 runs (370 atoms): 168 to 828 s each on 16 vCPUs (Intel Xeon)."]}